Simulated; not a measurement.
{"series": "addition to dangling bonds, as the face changes (reaction: SiCl₂(g) → SiCl₂*; crystal: 4H-SiC; cover of the other sites: H; site: an atom of a step's edge and the lower terrace's nearest)", "what_changes": "the face", "about": "These values are gathered from the members' own records, and the series may have further members that aren't given here. A pair of members is compared in the methods that have both. The methods disagree on it if two put it in opposite orders, each by more than any stated margin, and it's otherwise too close to tell if one is within that margin. Signs are counted likewise. A percentage is null where the mean size is within the margin. Agreement between methods doesn't show that they're right.", "quantities": [{"quantity": "the largest rise on the whole way from the reactants to the products, any desorption included, in eV", "methods_and_checks": ["Plane-wave PAW DFT on slabs in the DFT code, with no zero-point terms. A learned potential proposed the structures, r²SCAN+rVV10 converged them, and any other method is a single point on those. This sort of step missed our check against measurements. Against the measured activation energy of acetylene's sticking on Si(001), with zero-point terms added and the lowest of our mechanisms, r²SCAN+rVV10 was 0.50 eV too low (311% of its size). On the same structures the error was 0.48 eV (302%) in HSE06-D3(BJ), 0.41 eV (255%) in rev-vdW-DF2, 0.01 eV (6%) in RPBE. An apparent activation energy of sticking is only a rough measure of the saddle's energy from the gas. RPBE has no dispersion term, so can put a state that dispersion binds, as it does a large adsorbed molecule, far too high. The methods' agreement is therefore also counted without it."], "members": [{"member": "(000-1) with bilayer steps, at an atom of a step's edge and the lower terrace's nearest (bare Si and bare C)", "note": "Its own record lists a doubt. Its barrier counts from a state that already has one of the new bonds, so its saddle is only the later part's.", "r²SCAN+rVV10": 0.1, "HSE06-D3(BJ)": 0.09, "rev-vdW-DF2": -0.03, "RPBE": 0.06}, {"member": "(0001) with bilayer steps, at an atom of a step's edge and the lower terrace's nearest (bare C and bare Si)", "note": "No saddle was found.", "r²SCAN+rVV10": 0.0}]}, {"quantity": "the reaction energy, in eV", "methods_and_checks": ["Plane-wave PAW DFT on slabs in the DFT code, with no zero-point terms. A learned potential proposed the structures, r²SCAN+rVV10 converged them, and any other method is a single point on those. This sort of step missed our check against measurements. Against the measured activation energy of acetylene's sticking on Si(001), with zero-point terms added and the lowest of our mechanisms, r²SCAN+rVV10 was 0.50 eV too low (311% of its size). On the same structures the error was 0.48 eV (302%) in HSE06-D3(BJ), 0.41 eV (255%) in rev-vdW-DF2, 0.01 eV (6%) in RPBE. An apparent activation energy of sticking is only a rough measure of the saddle's energy from the gas. RPBE has no dispersion term, so can put a state that dispersion binds, as it does a large adsorbed molecule, far too high. The methods' agreement is therefore also counted without it."], "members": [{"member": "(000-1) with bilayer steps, at an atom of a step's edge and the lower terrace's nearest (bare Si and bare C)", "note": "Its own record lists a doubt. Its barrier counts from a state that already has one of the new bonds, so its saddle is only the later part's.", "r²SCAN+rVV10": -4.09, "HSE06-D3(BJ)": -4.58, "rev-vdW-DF2": -3.87, "RPBE": -2.87}, {"member": "(0001) with bilayer steps, at an atom of a step's edge and the lower terrace's nearest (bare C and bare Si)", "r²SCAN+rVV10": -3.94, "HSE06-D3(BJ)": -4.4, "rev-vdW-DF2": -3.77, "RPBE": -2.81}], "agreement": {"margin": 0.03, "all methods but RPBE": {"on_each_member's_sign": {"agree": 2, "disagree": 0}, "on_each_pair's_order": {"agree": 1, "disagree": 0}}, "all methods": {"on_each_member's_sign": {"agree": 2, "disagree": 0}, "on_each_pair's_order": {"agree": 1, "disagree": 0}}, "HSE06-D3(BJ) against r²SCAN+rVV10": {"on_each_member's_sign": {"agree": 2, "disagree": 0}, "on_each_pair's_order": {"agree": 1, "disagree": 0}, "mean_difference": -0.475, "mean_absolute_difference_as_percent_of_the_mean_size": 11.8, "mean_absolute_difference_in_changes_between_members_as_percent_of_their_mean_size": 20.0}, "rev-vdW-DF2 against r²SCAN+rVV10": {"on_each_member's_sign": {"agree": 2, "disagree": 0}, "on_each_pair's_order": {"agree": 1, "disagree": 0}, "mean_difference": 0.195, "mean_absolute_difference_as_percent_of_the_mean_size": 4.9, "mean_absolute_difference_in_changes_between_members_as_percent_of_their_mean_size": 33.3}, "RPBE against r²SCAN+rVV10": {"on_each_member's_sign": {"agree": 2, "disagree": 0}, "on_each_pair's_order": {"agree": 1, "disagree": 0}, "mean_difference": 1.17, "mean_absolute_difference_as_percent_of_the_mean_size": 29.3, "mean_absolute_difference_in_changes_between_members_as_percent_of_their_mean_size": 60.0}}}]}